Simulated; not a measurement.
{"formula": "K3Cr(PO4)2", "space_group": "C2/m", "property": "refractive index and optical absorption", "method": {"name": "r²SCAN+U by independent particles, moved to HSE06's gap, without excitons, local fields, phonons or spin–orbit coupling", "program": "dft", "known_error": "We have no test on magnets, and in our tests on 54 other crystals with direct gaps over 1.2 eV, it missed the refractive index measured below the gap by 3% on average."}, "notes": ["In a magnet one shift for all transitions is crude, and those within an ion's own shell, which colour many such crystals, are missing.", "The onsets share the error of HSE06's gap. In our tests on 44 magnetic insulators of 3d metals, HSE06 missed the measured gap, mostly an edge of absorption, by 0.7 eV on average, and was usually too wide.", "The remaining notes are on the crystal's structure and ground state.", "In our tests on oxides, the gap in r²SCAN with a U missed measured ones by 0.5 eV on average, and was about as often too wide as too narrow.", "r²SCAN+U can choose the wrong magnetic order, or give one to a crystal that really has none."], "values": {"refractive_index_at_long_wavelengths": 1.66, "electronic_permittivity": 2.77, "refractive_index_at_589_nm": 1.68, "refractive_index_at_589_nm_by_polarisation": {"at 23° from c": 1.67, "nearly perpendicular to the ac plane": 1.69, "at 23° from a": 1.69}, "birefringence_at_long_wavelengths": 0.021, "birefringence_at_589_nm": 0.024, "abbe_number": 52, "onset_of_direct_absorption_at_1_per_μm_eV": 5.17, "onset_above_band_gap_eV": 0.17, "onset_of_direct_absorption_at_10_per_μm_eV": 5.7, "direct_absorption_at_589_nm_per_μm": 0, "efficiency_of_an_ideal_solar_cell_0.5_μm_thick_by_direct_absorption_percent": 0.0}, "structure": {"cell": {"a": 9.001, "b": 5.31, "c": 7.736, "beta": 90.7}, "sites": [["K", "2a", 0, 0, 0], ["K", "4i", 0.3076, 0, 0.2311], ["Cr", "2c", 0, 0, 0.5], ["P", "4i", 0.3468, 0, 0.7021], ["O", "4i", 0.2127, 0, 0.5781], ["O", "4i", 0.2975, 0, 0.8895], ["O", "8j", 0.0551, 0.262, 0.3261]], "relaxed_in": "r²SCAN+U (U = 1 eV on Cr)", "starting_structure": "a calculated one, made by putting other elements into a structure from the Materials Project or the Crystallography Open Database and relaxing it with the learned potential PET-OMat"}, "ground_state": {"method": "r²SCAN+U", "program": "dft", "energy_above_hull_meV_per_atom": 0, "magnetic_order": "antiferromagnetic"}, "notes_on_the_results": {"notes": ["Every transition is moved up by 1.58 eV, which makes the least direct gap 5.02 eV, as in HSE06. The band gap in HSE06 is 5.00 eV, and without phonons nothing is absorbed between the two.", "The transition across r²SCAN+U's least direct gap is forbidden or nearly so: its Kane energy 2|p|²/m is under 0.01 eV. The first transition at that point whose mean Kane energy is 1 eV or more lies 2.24 eV higher.", "Some polarisation reaches 1 per μm at 5.04 eV, and each has done so by 5.50 eV. But they don't all reach it at once until 5.67 eV.", "Up to 12 eV, the mean ε₂, smoothed by 0.1 eV, has peaks of 1.2 at 5.9 eV, 2.5 at 7.3 eV, 1.5 at 8.7 eV and 2.6 at 10.9 eV."]}, "run_times": {"this_property": ["HSE06 single point with band energies (28 atoms, 12 k-points, bands at 4 k-points, spin-polarised): 87 s on 16 vCPUs (Intel Xeon).", "r²SCAN+U single point with independent-particle optics (28 atoms, 120 k-points, 190 bands, k·p interpolation between the k-points, spin-polarised): 3.0 min on 16 vCPUs (Intel Xeon).", "r²SCAN+U single point with independent-particle optics (28 atoms, 120 k-points, 1 k-point for the optics, 54 empty bands, spin-polarised): 34 s on 16 vCPUs (AMD EPYC).", "Together these used 80 vCPU-minutes."]}}